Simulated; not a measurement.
{"formula": "MgRuSn", "space_group": "Imma", "property": "electric field gradients and quadrupole couplings", "method": {"name": "r²SCAN", "program": "dft", "known_error": "In our tests on 74 crystals, 83 quadrupole couplings of various elements lay typically 10% from the measured ones, and within 25% four times in five, though small ones can be far off."}, "notes": ["The gradients are for atoms at rest. Vzz is the tensor's principal value of largest size. A coupling is the size of eQVzz/h, for the isotope's tabulated quadrupole moment Q (Stone, IAEA, INDC(NDS)-0833, 2021).", "Spin–orbit coupling is left out, which can move the gradients at and beside Sn. In our tests it moved some heavy elements' by next to nothing, and Bi's in Bi₂Se₃ by over half."], "caution": "Some of these results are doubtful; see the notes after them.", "structure": {"cell": {"a": 6.001, "b": 6.418, "c": 6.271}, "sites": [["Mg", "4a", 0, 0, 0], ["Ru", "4c", 0.25, 0.25, 0.25], ["Sn", "4b", 0, 0, 0.5]], "relaxed_in": "r²SCAN", "starting_structure": "a calculated one from the Alexandria database"}, "values": {"sites": {"Mg": {"Vzz_1e21_V_per_m2": 3.52, "asymmetry": 0.8, "Vzz_axis": "at 90° to its shortest bond (to Ru)", "isotope": "25Mg", "quadrupole_coupling_size_MHz": 16.9, "highest_NQR_line_MHz": 4.63}, "Ru": {"Vzz_1e21_V_per_m2": -10.5, "asymmetry": 0.28, "isotope": "101Ru", "quadrupole_coupling_size_MHz": 116, "highest_NQR_line_MHz": 34.4}, "Sn": {"Vzz_1e21_V_per_m2": 34.6, "asymmetry": 0.23}}}, "ground_state": {"method": "r²SCAN", "program": "dft", "energy_above_hull_meV_per_atom": 55, "magnetic_order": "none"}, "notes_on_the_results": {"notes": ["At Ru and Sn, a coarser mesh of k-points may change the gradient by up to a quarter, or by 0.04 × 10²¹ V/m² where it is small.", "The remaining notes are on the crystal's structure and ground state.", "The crystal lies 55 meV per atom above another structure of this formula, one from OQMD in space group P4/nmm."]}, "run_times": {"this_property": ["r²SCAN single point with electric field gradients, 2 runs (6 atoms): 11 s (12×12×12 k-mesh) and 23 s (15×15×15 k-mesh) on 16 vCPUs (Intel Xeon)."]}}